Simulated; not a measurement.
{"formula": "Ag3SnCl2F6", "space_group": "C2/m", "property": "relaxed structure and formation energy", "method": {"name": "r²SCAN", "program": "dft", "known_error": "On oxides and halides in our tests, it missed measured formation enthalpies by 0.07 eV per atom and volumes by 1% on average. Its competing phases and elements may have used any of our builds. Put on one zero, their energies agreed within 0.13 meV per atom in nine of ten, but about one magnetic run in fifty ended in another state."}, "notes": ["A learned potential took the relaxation's first steps, and DFT finished it. No distortion of lower symmetry was looked for, except any that an order of spins or orbitals brings, so the crystal may be unstable against one.", "The values with spin–orbit coupling rest on a further run, with no atom moved and the spins started along c. All the others leave it out.", "The hull is built from a list of measured and predicted phases of these elements, in the same method. Most of those were relaxed by a learned potential and then loosely by DFT, which in a few left the potential's cell as it was.", "In our tests the cohesive energies of 22 transition metals missed by 0.4 eV per atom on average, and a compound carries its elements' errors in proportion.", "The states at the Fermi level are averaged over about 0.1 eV.", "A label such as Ag1 counts that element's sites, in the structure's order.", "Our list of phases has no other structure of this formula, so none was compared.", "Without a U, r²SCAN can turn an insulating oxide or halide with moments into a metal.", "r²SCAN can give a metal moments that are too large, or that the real one lacks, and can choose the wrong order."], "caution": "Some of these results are doubtful; see the notes after them.", "values": {"formation_energy_eV_per_atom": -1.689, "energy_above_hull_meV_per_atom": 0, "cohesive_energy_eV_per_atom": 3.33, "band_gap_eV": 0.0, "states_at_fermi_level_per_eV_per_atom": 0.31, "unenhanced_sommerfeld_coefficient_mJ_per_K2_per_mol_of_atoms": 0.72, "density_g_per_cm3": 5.09, "volume_Å3_per_atom": 17.05, "magnetic_order": "antiferromagnetic", "kind_of_order_is_decided_in_this_method": false, "net_moment_μB_per_formula_unit": 0.0, "formation_energy_with_spin_orbit_eV_per_atom": -1.687, "band_gap_with_spin_orbit_eV": 0.0, "states_at_fermi_level_with_spin_orbit_per_eV_per_atom": 0.32, "dimensions_of_bonding": 3, "is_polar": false, "nearest_neighbours_Å": {"Sn–F": 1.97, "Ag–F": 2.44, "Ag–Cl": 2.47}, "neighbours": {"Ag1": "4 F at 2.44 Å and 2 Cl at 2.47 Å [AgF₄Cl₂ octahedron, angles 77 to 103°]", "Ag2": "2 Cl at 2.47 Å and 4 F (2 at 2.52 and 2 at 2.61 Å)", "Sn": "6 F (2 at 1.97 and 4 at 1.99 Å) [SnF₆ octahedron, angles 86 to 94°]", "Cl": "3 Ag at 2.47 Å", "F1": "1 Sn at 1.97 Å and 2 Ag at 2.52 Å", "F2": "1 Sn at 1.99 Å and 2 Ag at 2.44 and 2.61 Å"}, "shortest_distances_of_other_pairs_Å": {"Ag–Ag": 3.34, "Ag–Sn": 3.62}, "lowest_mixture_of_other_formulas": [{"formula": "Ag2SnF6", "space_group": "C2/m", "share_of_atoms": 0.6, "formation_energy_eV_per_atom": -2.068, "structure_is_from": "our own calculations"}, {"formula": "Ag3Cl5", "space_group": "C2/m", "share_of_atoms": 0.267, "formation_energy_eV_per_atom": -0.584, "structure_is_by_analogy": true}, {"formula": "AgSnF6", "space_group": "P-1", "share_of_atoms": 0.133, "formation_energy_eV_per_atom": -2.17, "structure_is_from": "the Materials Project"}], "energy_above_that_mixture_meV_per_atom": -4}, "structure": {"cell": {"a": 12.847, "b": 6.675, "c": 4.773, "beta": 88.22}, "sites": [["Ag", "2a", 0, 0, 0], ["Ag", "4f", 0.25, 0.25, 0.5], ["Sn", "2d", 0, 0.5, 0.5], ["Cl", "4i", 0.1794, 0, 0.1734], ["F", "4i", 0.3688, 0, 0.7253], ["F", "8j", 0.0636, 0.2856, 0.7269]], "relaxed_in": "r²SCAN", "before_relaxation": {"source": "a calculated one from the Alexandria database", "space_group": "C2/m", "cell": {"a": 12.962, "b": 6.827, "c": 5.002, "beta": 90.31}, "sites": [["Ag", "2a", 0, 0, 0], ["Ag", "4f", 0.25, 0.25, 0.5], ["Sn", "2d", 0, 0.5, 0.5], ["Cl", "4i", 0.179, 0, 0.1909], ["F", "4i", 0.3693, 0, 0.7153], ["F", "8j", 0.0653, 0.2866, 0.7231]]}}, "notes_on_the_results": {"notes": ["Through its 2 Cl and 4 F, Ag1 shares corners with 8 Ag (Ag–F/Cl–Ag 116 to 125°) and 4 Sn. Through its 2 Cl and 4 F, Ag2 shares edges with 2 Ag and 2 Sn, and corners with 4 Ag (Ag–F/Cl–Ag 116 to 125°). Through its 6 F, Sn shares edges with 4 Ag, and corners with 4 Ag.", "The formation energy is relative to fcc Ag, grey Sn, Cl₂ molecules and F₂ molecules.", "The relaxed crystal is itself among the listed phases, one from Alexandria.", "The magnetic order is undecided, since the lowest states are too close to rank with confidence.", "Its Fermi level lies about 0.4 eV below a gap of about 2.2 eV, with 2 holes between them for every 24 atoms."]}, "run_times": {"relaxation_and_ground_state": ["The learned potential PET-MAD, first guess at the structure, which DFT may not use (12 atoms): 8 s on 4 vCPUs (Intel Xeon).", "r²SCAN single point, 5 runs (12 atoms): from 8 s (90 k-points, light settings) to 23 s (90 k-points, spin-polarised, light settings) on 4 vCPUs (Intel Xeon), summing to 88 s.", "r²SCAN single point, 15 runs (spin-polarised): from 6 s (12 atoms, 120 k-points, light settings) to 51 s (48 atoms, 30 k-points, light settings) on 16 vCPUs, summing to 4.3 min.", "r²SCAN relaxation (12 atoms, 192 k-points, spin-polarised, 7 steps): 26 s on 16 vCPUs (Intel Xeon).", "r²SCAN single point with band energies (24 atoms, 256 k-points, bands at 178 k-points, spin-polarised): 82 s on 16 vCPUs (Intel Xeon).", "r²SCAN single point with density of states (24 atoms, 45 k-points, 360-point k-mesh for the density of states, spin-polarised): 38 s on 16 vCPUs (Intel Xeon).", "r²SCAN+SOC single point with density of states (24 atoms, 45 k-points, 360-point k-mesh for the density of states): 75 s on 16 vCPUs (AMD EPYC).", "Together these used 2.2 vCPU-hours."]}}